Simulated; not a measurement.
{"guest": "O", "face": "NiSi₂(111)", "about": "O on the face and between the atoms under it. That bears on whether it gathers at the face of a growing film of NiSi2, or is buried in it. The face was cut from the crystal with a = 5.44 Å, with Si outermost.", "coverage": "1 O atom in the cell, or 2.0 on each nm²", "method": "Plane-wave PAW DFT in VASP 6.6.1, with its usual datasets at 450 eV. rev-vdW-DF2 made the structures, from the proposals of the learned potential PET-MAD. RPBE, BEEF-vdW and r²SCAN+rVV10 are single points on those, with all lengths scaled to each one's own lattice. The face is an ideal one, in a small cell with no other defect, and energies are electronic unless they say otherwise. The slab is Ni16Si32, 10.9 Å thick with its lowest 16 atoms held, in a cell of 0.51 nm² by 24.5 Å. Its k-mesh is 3×3 for structures and 5×5 for energies, which are extrapolated from a Gaussian smearing of 0.2 eV, and have a dipole correction. The slab's runs have no spin, and each state was tested for a magnet from one start in rev-vdW-DF2. Against rev-vdW-DF2's, lengths are +0.8% in RPBE, +0.3% in BEEF-vdW, -1.0% in r²SCAN+rVV10. A depth is measured from the surface that a ball of radius 4 Å traces as it rolls over the film's nuclei. An atom is on the face where that is negative, shallow down to 2.58 Å, and deep from there to 5.16 Å.", "search": "PET-MAD relaxed 116 starts of the atom, on the face and under it, and found 12 minima that leave the other atoms on their sites. DFT relaxed the lowest few of each zone, and also started in up to three shallow holes where PET-MAD has no minimum. A zone's state is the lowest that ended there. Any structure in which whole planes of the film had slid was set aside, even if lower, since these values are for the unfaulted film. PET-MAD then tried 20 bands between near minima, and 48 pushes of the atom. A top is the highest saddle that DFT converged on the lowest route that was found between two states, and was followed down on both sides. A route may begin at any site on the face whose depth is less than −0.8 Å, since moves along the face are taken to be easier. A lower state or route may exist, and a hop this near the face needn't have the bulk's barrier. Last, as a test, each buried state with a film atom over 0.6 Å off its clean site was shaken at random, by about 0.08 Å an atom, and relaxed again. One such shake can miss an unstable state.", "known_errors": ["Our check against measurements, mostly quoted ones, had only lone atoms in pure metals, with no halogen and only two on a lattice site. It added the interstitials' zero-point energies. For the deepest H's energy against the enthalpy of solution in the bulk, in 14 cases (H), rev-vdW-DF2 was off by a mean 0.11 eV (24% of their mean size), and by 21% in the changes between them, which met our mark. The first figure is 42% in RPBE, 52% in BEEF-vdW and 23% in r²SCAN+rVV10. For the face's state against the deepest, beside the enthalpy of segregation, in 15 cases (C, S, Si and H), rev-vdW-DF2 was off by a mean 0.29 eV (23% of their mean size), and by 56% in the changes between them, which missed our mark. The first figure is 25% in RPBE, 25% in BEEF-vdW and 30% in r²SCAN+rVV10. Those on a lattice site were off by 0.70 eV (50%) and 0.75 eV (79%), against measurements that we had marked beforehand as weak.", "For the barriers against measured ones, most of which are of diffusion in the bulk and were set beside the inner hop's, in 15 cases (C, H, N and O), rev-vdW-DF2 was off by a mean 0.24 eV (18% of their mean size), and by 34% in the changes between them, which missed our mark. The first figure is 17% in RPBE, 19% in BEEF-vdW and 19% in r²SCAN+rVV10.", "In random samples, the differences between a case's states and tops moved by a mean 0.01 eV (1% of their mean size) and at most 0.10 eV, in 174 cases, with two more k-points each way in rev-vdW-DF2. Lone atoms' formation energies then moved by a mean 0.01 eV (1% of their mean size) and at most 0.14 eV, in 171 cases. The Bader charges' grid wasn't tested.", "Our DFT code, a second code with its own datasets, differed on the energies between states and tops by a mean 0.02 eV (1% of their mean size) and at most 0.14 eV, in 122 cases, and in r²SCAN+rVV10 by a mean 0.02 eV (1% of their mean size) and at most 0.15 eV, in 122 cases. It didn't repeat the formation energies.", "On lattice sites, a larger slab moved those differences in rev-vdW-DF2 by a mean 0.11 eV (13% of their mean size) and at most 0.53 eV, in 18 cases, and the formation energies by a mean 0.09 eV (5% of their mean size) and at most 0.59 eV, in 20 cases.", "Between the atoms, a larger slab moved those differences in rev-vdW-DF2 by a mean 0.08 eV (4% of their mean size) and at most 0.37 eV, in 9 cases, and the formation energies by a mean 0.05 eV (4% of their mean size) and at most 0.20 eV, in 9 cases.", "With three times the starts, on the same potential, 1 of 119 states and 1 of 15 tops were new or over 0.05 eV lower."], "states": {"on the face": {"formation_energy_eV": {"from": "H2O less H2, in the gas", "rev-vdW-DF2": 0.0, "RPBE": 0.31, "BEEF-vdW": 0.05, "r²SCAN+rVV10": 0.06, "range": "0.31 eV, 295% of their mean size", "signs": "too near zero to tell"}, "in_rev-vdW-DF2": {"depth_Å": -1.5, "height_over_the_clean_face's_outermost_atoms_Å": 1.15, "nearest_neighbours_Å": {"Si": [1.61]}, "bader_charge_e": -1.31, "largest_move_of_a_film_atom_Å": 0.16, "strain_energy_of_the_film_without_its_guests_on_the_structures_mesh_eV": 0.16, "wavenumbers_cm-1": "167 240 743", "it_and_its_neighbours_Å": "O 0.00 0.00 1.15; Si 1.09 -0.62 0.14"}}, "shallow": {"formation_energy_eV": {"from": "H2O less H2, in the gas", "rev-vdW-DF2": 0.76, "RPBE": 1.26, "BEEF-vdW": 0.95, "r²SCAN+rVV10": 0.97, "range": "0.50 eV, 51% of their mean size", "signs": "agree"}, "energy_over_that_on_the_face_eV": {"rev-vdW-DF2": 0.76, "RPBE": 0.95, "BEEF-vdW": 0.9, "r²SCAN+rVV10": 0.91, "range": "0.19 eV, 22% of their mean size", "signs": "agree"}, "in_rev-vdW-DF2": {"depth_Å": 1.99, "height_over_the_clean_face's_outermost_atoms_Å": -2.44, "nearest_neighbours_Å": {"Si": [1.68, 1.71], "Ni": [1.91]}, "bader_charge_e": -1.57, "largest_move_of_a_film_atom_Å": 0.65, "strain_energy_of_the_film_without_its_guests_on_the_structures_mesh_eV": 1.69, "wavenumbers_cm-1": "203 624 713", "it_and_its_neighbours_Å": "O 0.00 0.00 -2.44; Si 1.44 -0.84 -2.66; Si -0.56 0.32 -0.85; Ni -0.96 0.55 -4.00"}}, "deep": {"formation_energy_eV": {"from": "H2O less H2, in the gas", "rev-vdW-DF2": 1.11, "RPBE": 1.62, "BEEF-vdW": 1.32, "r²SCAN+rVV10": 1.4, "range": "0.51 eV, 37% of their mean size", "signs": "agree"}, "energy_over_that_on_the_face_eV": {"rev-vdW-DF2": 1.11, "RPBE": 1.31, "BEEF-vdW": 1.27, "r²SCAN+rVV10": 1.34, "range": "0.23 eV, 18% of their mean size", "signs": "agree"}, "in_rev-vdW-DF2": {"depth_Å": 4.52, "height_over_the_clean_face's_outermost_atoms_Å": -4.95, "nearest_neighbours_Å": {"Si": [1.69, 1.69], "Ni": [1.9]}, "bader_charge_e": -1.57, "largest_move_of_a_film_atom_Å": 0.59, "strain_energy_of_the_film_without_its_guests_on_the_structures_mesh_eV": 1.85, "wavenumbers_cm-1": "177 633 718", "it_and_its_neighbours_Å": "O 0.00 0.00 -4.95; Si -0.58 -0.34 -6.50; Si 1.45 0.84 -4.71; Ni -0.99 -0.57 -3.43"}}}, "barriers": {"rates": "By transition-state theory for one atom, at kT/h over the highest in free energy of the top and the two states, with no tunnelling or count of equivalent paths. Only that atom vibrates, harmonically and as in rev-vdW-DF2, with modes under 50 cm⁻¹ raised to that. At a top it has the two modes across its own motion.", "°C": [200, 300, 400], "from the face to the shallow state": {"route": "PET-MAD's route has 2 saddles, of which DFT tried the highest 2.", "inward": {"barrier_eV": {"rev-vdW-DF2": 1.68, "RPBE": 1.94, "BEEF-vdW": 1.87, "r²SCAN+rVV10": 2.08, "range": "0.40 eV, 21% of their mean size"}, "rev-vdW-DF2_zero_point_change_to_the_top_eV": -0.01, "rev-vdW-DF2_prefactor_at_300_°C_per_s": "3.6e+12", "log10_rate_constant_per_s": {"rev-vdW-DF2": [-5.3, -2.1, 0.0], "RPBE": [-8.0, -4.4, -1.9], "BEEF-vdW": [-7.2, -3.8, -1.3], "r²SCAN+rVV10": [-9.5, -5.6, -2.9], "range": [4.2, 3.5, 2.9]}}, "outward": {"barrier_eV": {"rev-vdW-DF2": 0.93, "RPBE": 0.99, "BEEF-vdW": 0.97, "r²SCAN+rVV10": 1.17, "range": "0.24 eV, 24% of their mean size"}, "rev-vdW-DF2_zero_point_change_to_the_top_eV": -0.04, "rev-vdW-DF2_prefactor_at_300_°C_per_s": "7.2e+12", "log10_rate_constant_per_s": {"rev-vdW-DF2": [3.3, 5.0, 6.2], "RPBE": [2.6, 4.4, 5.7], "BEEF-vdW": [2.9, 4.7, 5.9], "r²SCAN+rVV10": [0.7, 2.9, 4.4], "range": [2.6, 2.1, 1.8]}}, "top_in_rev-vdW-DF2": {"depth_Å": 1.04, "height_over_the_clean_face's_outermost_atoms_Å": -1.49, "nearest_neighbours_Å": {"Si": [1.71, 1.84, 2.08], "Ni": [2.01]}, "bader_charge_e": -1.6, "largest_move_of_a_film_atom_Å": 0.45, "strain_energy_of_the_film_without_its_guests_on_the_structures_mesh_eV": 1.41, "wavenumbers_cm-1": "317 636", "it_and_its_neighbours_Å": "O 0.00 0.00 -1.49; Si -0.83 -1.49 -1.61; Si 1.05 0.04 0.02; Ni -0.93 1.48 -0.51; Si -0.91 1.12 -2.99"}, "minima_on_its_two_sides_in_rev-vdW-DF2": {"outer": {"is": "on the face", "depth_Å": -1.11, "eV_against_the_top_on_the_structures_mesh": -0.91}, "inner": {"is": "shallow", "depth_Å": 1.43, "eV_against_the_top_on_the_structures_mesh": -0.36}}}, "from the shallow state to the deep state": {"route": "PET-MAD's route has 2 saddles, of which DFT tried the highest 2.", "inward": {"barrier_eV": {"rev-vdW-DF2": 1.16, "RPBE": 1.19, "BEEF-vdW": 1.2, "r²SCAN+rVV10": 1.34, "range": "0.18 eV, 15% of their mean size"}, "rev-vdW-DF2_zero_point_change_to_the_top_eV": -0.03, "rev-vdW-DF2_prefactor_at_300_°C_per_s": "6.6e+12", "log10_rate_constant_per_s": {"rev-vdW-DF2": [0.8, 2.9, 4.4], "RPBE": [0.4, 2.6, 4.2], "BEEF-vdW": [0.4, 2.6, 4.1], "r²SCAN+rVV10": [-1.1, 1.3, 3.1], "range": [1.9, 1.6, 1.3]}}, "outward": {"barrier_eV": {"rev-vdW-DF2": 0.8, "RPBE": 0.84, "BEEF-vdW": 0.83, "r²SCAN+rVV10": 0.91, "range": "0.11 eV, 13% of their mean size"}, "rev-vdW-DF2_zero_point_change_to_the_top_eV": -0.03, "rev-vdW-DF2_prefactor_at_300_°C_per_s": "6.0e+12", "log10_rate_constant_per_s": {"rev-vdW-DF2": [4.5, 6.0, 7.0], "RPBE": [4.2, 5.7, 6.8], "BEEF-vdW": [4.3, 5.8, 6.8], "r²SCAN+rVV10": [3.4, 5.1, 6.2], "range": [1.1, 0.9, 0.8]}}, "top_in_rev-vdW-DF2": {"depth_Å": 2.54, "height_over_the_clean_face's_outermost_atoms_Å": -2.96, "nearest_neighbours_Å": {"Si": [1.7, 1.91, 2.14], "Ni": [1.96]}, "bader_charge_e": -1.56, "largest_move_of_a_film_atom_Å": 0.58, "strain_energy_of_the_film_without_its_guests_on_the_structures_mesh_eV": 1.44, "wavenumbers_cm-1": "351 659", "it_and_its_neighbours_Å": "O 0.00 0.00 -2.96; Si 0.96 -1.38 -2.74; Si 0.51 1.01 -4.51; Ni -1.70 0.01 -3.94; Si -1.35 -0.11 -1.30"}, "minima_on_its_two_sides_in_rev-vdW-DF2": {"outer": {"is": "shallow", "depth_Å": 1.99, "eV_against_the_top_on_the_structures_mesh": -1.2}, "inner": {"is": "deep", "depth_Å": 3.27, "eV_against_the_top_on_the_structures_mesh": -0.67}}}}, "doubts": ["Some of these results are doubtful; see the notes after them."], "notes_on_the_results": {"doubts": ["The deep state has a whole plane of the film shifted sideways by 0.3 Å, so its energy may depend on the slab's size."]}, "run_times": ["rev-vdW-DF2 single points on a crystal at several volumes in VASP (3 atoms): 471 s on 16 vCPUs (AMD EPYC).", "RPBE single points on a crystal at several volumes in VASP (3 atoms): 51 s on 16 vCPUs (AMD EPYC).", "BEEF-vdW single points on a crystal at several volumes in VASP (3 atoms): 430 s on 16 vCPUs (AMD EPYC).", "r²SCAN+rVV10 single points on a crystal at several volumes in VASP (3 atoms): 172 s on 16 vCPUs (AMD EPYC).", "a search with the learned potential PET-MAD, 6 runs (48 to 49 atoms): 15 to 1,943 s each on 16 vCPUs (AMD EPYC, Intel Xeon).", "rev-vdW-DF2 relaxation of a slab in VASP, with the learned potential PET-MAD choosing the steps, 11 runs (48 to 49 atoms): 216 to 1,439 s each on 16 vCPUs (AMD EPYC, Intel Xeon).", "rev-vdW-DF2 single point on a slab in VASP, with Bader's charges by critic2, 7 runs (48 to 49 atoms): 252 to 546 s each on 16 vCPUs (AMD EPYC, Intel Xeon).", "RPBE, BEEF-vdW and r²SCAN+rVV10 single points on a slab in VASP, 6 runs (48 to 49 atoms): 1,053 to 2,592 s each on 16 vCPUs (AMD EPYC).", "rev-vdW-DF2 test for spin in VASP (48 atoms): 600 s on 16 vCPUs (AMD EPYC).", "rev-vdW-DF2 test for spin, force constants of a guest, and single point without it in VASP, 5 runs (49 atoms): 804 to 1,555 s each on 16 vCPUs (AMD EPYC).", "rev-vdW-DF2 search for a saddle in VASP, with the learned potential PET-MAD choosing the steps, 4 runs (49 atoms): 454 to 871 s each on 16 vCPUs (AMD EPYC, Intel Xeon).", "rev-vdW-DF2 relaxations from a saddle's two sides in VASP, with the learned potential PET-MAD choosing the steps, 2 runs (49 atoms): 770 to 1,577 s each on 16 vCPUs (AMD EPYC).", "rev-vdW-DF2 relaxation of a molecule, and its single points in four functionals, in VASP, 2 runs (2 to 3 atoms): 132 to 209 s each on 16 vCPUs (AMD EPYC)."]}